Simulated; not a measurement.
{"formula": "HfCo2Ga5", "space_group": "I4/mmm", "property": "relaxed structure and formation energy", "method": {"name": "r²SCAN", "program": "dft", "known_error": "On magnetic metals in our tests, it missed measured formation enthalpies by 0.08 eV per atom and volumes by 2% on average. Its competing phases and elements may have used any of our builds. Put on one zero, their energies agreed within 0.13 meV per atom in nine of ten, but about one magnetic run in fifty ended in another state."}, "notes": ["A learned potential took the relaxation's first steps, and DFT finished it. No distortion of lower symmetry was looked for, except any that an order of spins or orbitals brings, so the crystal may be unstable against one.", "The values with spin–orbit coupling rest on a further run, with no atom moved and the spins started along c. All the others leave it out.", "The hull is built from a list of measured and predicted phases of these elements, in the same method. Most of those were relaxed by a learned potential and then loosely by DFT, which in a few left the potential's cell as it was.", "In our tests the cohesive energies of 22 transition metals missed by 0.4 eV per atom on average, and a compound carries its elements' errors in proportion.", "The states at the Fermi level are averaged over about 0.1 eV.", "A label such as Ga1 counts that element's sites, in the structure's order.", "The formation energy is relative to hcp Hf, ferromagnetic fcc Co (lower in r²SCAN than its usual form) and α-Ga.", "Our list of phases has no other structure of this formula, so none was compared.", "r²SCAN puts the magnetic metals Cr, Fe and Co too low in energy beside many of their compounds, so one that has been made can seem unstable, most of all where that element is among its competing phases. In our tests, the formation energies of CoSb, Co₂P, Zr₂Co, HfCo₂, FeGe, FeSi and Cr₃Si lay about 0.1 to 0.2 eV per atom above measured ones, but those of Pt's alloys with Cr or Fe (CrPt₃, FePt, FePt₃ and Fe₃Pt) lay about as far below."], "caution": "Some of these results are doubtful; see the notes after them.", "structure": {"cell": {"a": 3.931, "c": 14.72}, "sites": [["Hf", "2a", 0, 0, 0], ["Co", "4e", 0, 0, 0.2378], ["Ga", "2b", 0, 0, 0.5], ["Ga", "8g", 0, 0.5, 0.1483]], "relaxed_in": "r²SCAN", "before_relaxation": {"source": "a calculated one from the Alexandria database", "space_group": "I4/mmm", "cell": {"a": 3.971, "c": 14.861}, "sites": [["Hf", "2a", 0, 0, 0], ["Co", "4e", 0, 0, 0.2376], ["Ga", "2b", 0, 0, 0.5], ["Ga", "8g", 0, 0.5, 0.1474]]}}, "values": {"formation_energy_eV_per_atom": -0.298, "energy_above_hull_meV_per_atom": 38, "cohesive_energy_eV_per_atom": 4.05, "band_gap_eV": 0.0, "states_at_fermi_level_per_eV_per_atom": 0.35, "unenhanced_sommerfeld_coefficient_mJ_per_K2_per_mol_of_atoms": 0.82, "density_g_per_cm3": 9.42, "volume_Å3_per_atom": 14.22, "magnetic_order": "ferromagnetic", "kind_of_order_is_decided_in_this_method": true, "net_moment_μB_per_formula_unit": 0.7, "formation_energy_with_spin_orbit_eV_per_atom": -0.297, "band_gap_with_spin_orbit_eV": 0.0, "states_at_fermi_level_with_spin_orbit_per_eV_per_atom": 0.35, "dimensions_of_bonding": 3, "is_polar": false, "nearest_neighbours_Å": {"Co–Ga": 2.37, "Hf–Ga": 2.78}, "neighbours": {"Hf": "12 Ga (4 at 2.78 and 8 at 2.94 Å) [cuboctahedron]", "Co": "8 Ga (4 at 2.37 and 4 at 2.58 Å) and 4 Co at 2.80 Å [distorted cuboctahedron]", "Ga1": "4 Hf at 2.78 Å and 8 Ga at 2.94 Å [cuboctahedron]", "Ga2": "4 Co (2 at 2.37 and 2 at 2.58 Å), 7 Ga (4 at 2.78, 2 at 2.94 and 1 at 2.99 Å) and 2 Hf at 2.94 Å"}, "shortest_distances_of_other_pairs_Å": {"Hf–Co": 3.5, "Hf–Hf": 3.93}, "lowest_mixture_of_other_formulas": [{"formula": "CoGa2", "space_group": "P4/mmm", "share_of_atoms": 0.375, "formation_energy_eV_per_atom": -0.204, "structure_is_by_analogy": true}, {"formula": "HfCoGa2", "space_group": "I4mm", "share_of_atoms": 0.333, "formation_energy_eV_per_atom": -0.478, "structure_is_from": "the Materials Project"}, {"formula": "HfCoGa5", "space_group": "P4/mmm", "share_of_atoms": 0.292, "formation_energy_eV_per_atom": -0.345, "structure_is_from": "the Materials Project"}], "energy_above_that_mixture_meV_per_atom": 38}, "notes_on_the_results": {"notes": ["DFT often gives a metal weak moments that the real one lacks, so this one's may not be real."]}, "run_times": {"relaxation_and_ground_state": ["The learned potential PET-OMat, first guess at the structure, which DFT may not use (8 atoms): 8 s on 4 vCPUs (AMD EPYC).", "r²SCAN single point, 9 runs: from 7 s (8 atoms, 400 k-points, light settings) to 41 s (16 atoms, 196 k-points, spin-polarised, light settings) on 4 vCPUs (AMD EPYC), summing to 2.9 min.", "r²SCAN single point, 6 runs (spin-polarised): from 14 s (16 atoms, 200 k-points, light settings) to 62 s (32 atoms, 288 k-points) on 16 vCPUs (AMD EPYC), summing to 3.4 min.", "r²SCAN relaxation, 4 runs (spin-polarised): from 12 s (8 atoms, 400 k-points, 6 steps) to 1.9 min (32 atoms, 288 k-points, 4 steps) on 16 vCPUs (AMD EPYC), summing to 2.9 min.", "r²SCAN single point (8 atoms, 400 k-points, spin-polarised, light settings): 4.3 min on 4 vCPUs (AMD EPYC).", "r²SCAN single point, 2 runs (16 atoms, 288 k-points, spin-polarised, light settings): 24 to 30 s each on 16 vCPUs (AMD EPYC).", "r²SCAN single point with band energies (8 atoms, 1,152 k-points, bands at 172 k-points, spin-polarised): 16 s on 16 vCPUs (AMD EPYC).", "r²SCAN single point with density of states (8 atoms, 243 k-points, 1,944-point k-mesh for the density of states, spin-polarised): 12 s on 16 vCPUs (AMD EPYC).", "r²SCAN+SOC single point with density of states (8 atoms, 243 k-points, 1,944-point k-mesh for the density of states): 27 s on 16 vCPUs (AMD EPYC).", "Together these used 2.6 vCPU-hours."]}}